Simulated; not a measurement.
{"formula": "MgV2(PO4)2(OH)2", "space_group": "P-1", "property": "orbital make-up of the electronic states", "method": {"name": "r²SCAN+U (U = 1 eV on V), with Löwdin's projections of the states", "program": "our DFT code", "known_error": "In our tests on eleven compounds of Cr to Ni, VASP's U, which acts on other orbitals than our DFT code's, gave the d states 1 to 9 points more of the valence edge, in one made the lowest empty state another band's, and moved the d states' centre up by up to 0.4 eV and the anion's p down by up to 0.6 in the five where those were compared, while another choice of orbitals often changes a share by 10 to 60% of itself."}, "notes": ["Our DFT code projects the states on free atoms' orbitals, made orthogonal by Löwdin's method, and our own script averages over energy, so counts and shares are approximate.", "A shell's centre is the mean energy of the middle 80% of its filled states, over all its element's atoms, and its marks are the means around their 10% and 90% points. Its count includes its share of the bonds, so a formally empty shell has one too.", "What a shell has below the lowest energy that is counted, as in the 2s bands of N, O and F, is left out, so its count can be short.", "Energies are from the valence-band top, and states are counted down to −12 eV. A shell may have gaps between its marks, so its centre is a mean and needn't be a level. Weight in a distant band can pull a mark far out, and the centre too.", "The U lowers the filled states of the shell that it acts on and raises the empty ones, so these figures depend on its size.", "The shares of the highest filled and the lowest empty state are means over any states that are degenerate with them. Those within 0.3 eV can differ, since a flatter band nearby can outweigh that state.", "The rest of the states lies in shells that aren't named, such as most elements' outer s, or in no orbital, as between the atoms. Most metals' empty p shells aren't projected on, so their neighbours' counts and shares take in part of that weight.", "The remaining notes are on the crystal's structure and ground state.", "In our tests on oxides, the gap in r²SCAN with a U missed measured ones by 0.5 eV on average, and was about as often too wide as too narrow.", "r²SCAN+U can choose the wrong magnetic order, or give one to a crystal that really has none."], "caution": "The crystal's structure or ground state is in some doubt; see the notes after the results.", "structure": {"cell": {"a": 5.155, "b": 5.377, "c": 7.276, "alpha": 110.49, "beta": 108.04, "gamma": 92.38}, "sites": [["Mg", "1a", 0, 0, 0], ["V", "1c", 0, 0.5, 0], ["V", "1f", 0.5, 0, 0.5], ["H", "2i", 0.0149, 0.1274, 0.6898], ["P", "2i", 0.3867, 0.601, 0.746], ["O", "2i", 0.1251, 0.8656, 0.2447], ["O", "2i", 0.2005, 0.6903, 0.8811], ["O", "2i", 0.3076, 0.3164, 0.1033], ["O", "2i", 0.3176, 0.2943, 0.6368], ["O", "2i", 0.3407, 0.7522, 0.6007]], "relaxed_in": "r²SCAN+U (U = 1 eV on V)", "starting_structure": "a calculated one from the Materials Project"}, "values": {"filled_shells": {"V 3d": {"electrons_per_atom": 3.1, "centre_eV": -2.24, "lower_mark_eV": -6.8, "upper_mark_eV": -0.1}, "H 1s": {"electrons_per_atom": 0.3, "centre_eV": -7.1, "lower_mark_eV": -8.0, "upper_mark_eV": -5.2}, "P 3p": {"electrons_per_atom": 1.0, "centre_eV": -6.71, "lower_mark_eV": -7.9, "upper_mark_eV": -3.9}, "O 2p": {"electrons_per_atom": 5.1, "centre_eV": -4.51, "lower_mark_eV": -7.8, "upper_mark_eV": -2.3}}, "shares_within_0.3_eV_of_the_valence_band_top_percent": {"V 3d": 78, "O 2p": 19, "P 3p": 1, "the rest": 2}, "shares_within_0.3_eV_of_the_conduction_band_bottom_percent": {"V 3d": 86, "O 2p": 11, "P 3p": 1, "the rest": 2}, "shares_of_the_highest_filled_state_percent": {"V 3d": 76, "O 2p": 22, "P 3p": 1, "the rest": 2}, "shares_of_the_lowest_empty_state_percent": {"V 3d": 87, "O 2p": 9, "P 3p": 2, "the rest": 2}}, "ground_state": {"method": "r²SCAN+U", "program": "our DFT code", "energy_above_hull_meV_per_atom": 0, "magnetic_order": "antiferromagnetic", "kind_of_order_is_decided_in_this_method": false}, "notes_on_the_results": {"notes": ["The remaining notes are on the crystal's structure and ground state.", "Learned potentials relaxed some other structures of this formula and put them higher, and DFT didn't calculate them, so one may still be lower.", "The magnetic order is undecided, since the lowest states are too close to rank with confidence.", "The gap depends on the order: in r²SCAN+U and on the same k-points, another state, with a net moment of 4.0 μB per formula unit, has a gap that is 0.21 eV narrower.", "The electrons with a U may settle in several states, and this is the lowest that a search found in this cell."]}, "run_times": {"this_property": ["Our DFT code, r²SCAN+U single point with density of states (34 atoms, 4×4×4 k-mesh, 648-point k-mesh for the density of states, spin-polarised): 4.8 min on 16 vCPUs (Intel Xeon)."]}}